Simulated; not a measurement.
{"formula": "RbNaHfS3", "space_group": "C2/c", "property": "spin–orbit splittings at the band edges", "method": {"name": "r²SCAN with spin–orbit coupling", "program": "dft", "known_error": "In our tests on 11 semiconductors with no atom heavier than tellurium, r²SCAN's split-off energies were typically 5% under the measured ones (in Carrier and Wei, arXiv:cond-mat/0403409), while its gaps are usually too narrow, and its spin splittings have had only one test against measurement (Sakano et al., arXiv:1205.3005)."}, "notes": ["The bands, and so the gap, were made self-consistent with spin–orbit coupling, with no atom moved.", "The crystal has an inversion, which with time reversal keeps every level twofold, so no band's spins are split.", "Coordinates of k are in the reciprocal axes of the conventional cell.", "The remaining notes are on the crystal's structure and ground state.", "The gap in r²SCAN+rVV10 is typically 20 to 30% too narrow, by our tests."], "structure": {"cell": {"a": 7.015, "b": 13.647, "c": 6.776, "beta": 101.16}, "sites": [["Rb", "4e", 0, 0.2434, 0.25], ["Na", "4e", 0, 0.9232, 0.25], ["Hf", "4e", 0, 0.5536, 0.25], ["S", "4e", 0, 0.7253, 0.25], ["S", "8f", 0.2317, 0.461, 0.5016]], "relaxed_in": "r²SCAN+rVV10", "starting_structure": "a calculated one, made by putting other elements into a structure from the Materials Project or the Crystallography Open Database and relaxing it with the learned potential PET-OMat"}, "values": {"r²SCAN_gap_without_the_coupling_eV": 2.53, "r²SCAN_gap_with_the_coupling_eV": 2.52, "valence_top_at": "Γ", "conduction_bottom_at": "near k = (0.17, 0.98, 0.21)", "valence_spin_splitting_meV": 0, "valence_spin_splitting_coefficient_α_eV_Å": 0, "conduction_spin_splitting_meV": 0, "conduction_spin_splitting_coefficient_α_eV_Å": 0}, "ground_state": {"method": "r²SCAN+rVV10", "program": "dft", "energy_above_hull_meV_per_atom": 36, "magnetic_order": "none"}, "notes_on_the_results": {"notes": ["Without the coupling, the valence edge at Γ has three levels within 148 meV. With it, the second pair of levels there lies 136 meV lower than the first, and the third 147 meV lower. The closest fit to one threefold level has a split-off energy of under 1 meV. That doesn't count as a value, since unrelated levels can fit so small an energy by chance.", "Without the coupling, the conduction edge isn't a threefold level that lies clear of the other bands, so it gets no split-off energy."]}, "run_times": {"this_property": ["r²SCAN single point, 2 runs (12 atoms): 17 s (32 k-points) and 38 s (135 k-points) on 4 vCPUs (Intel Xeon).", "r²SCAN single point with band energies (12 atoms, 32 k-points, bands at 80 k-points): 10 s on 16 vCPUs (AMD EPYC).", "r²SCAN single point with band energies, 2 runs (12 atoms, 32 k-points, bands at 15 k-points): 22 to 28 s each on 4 vCPUs (Intel Xeon).", "r²SCAN+SOC single point with band energies (12 atoms, 32 k-points, with a search for the band edges over many further k-points): 16 s on 16 vCPUs (AMD EPYC).", "Together these used 14 vCPU-minutes."]}}